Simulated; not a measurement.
{"formula": "CoRu3Al4", "space_group": "I4/mmm", "property": "orbital make-up of the electronic states", "method": {"name": "r²SCAN, with Löwdin's projections of the states", "program": "our DFT code", "known_error": "In our tests on 61 crystals, our DFT code and VASP agreed within 0.05 eV on a centre and 1 point on a share nine times in ten, but another choice of orbitals often changes a share by 10 to 60% of itself, and typically moves a centre by 0.1 eV, or by 0.3 for an early metal's d and 0.7 for a metal's p."}, "notes": ["Our DFT code projects the states on free atoms' orbitals, made orthogonal by Löwdin's method, and our own script averages over energy, so counts and shares are approximate.", "A shell's centre is the mean energy of the middle 80% of its filled states, over all its element's atoms, and its marks are the means around their 10% and 90% points. Its count includes its share of the bonds, so a formally empty shell has one too.", "Energies are from the Fermi level, and states are counted down to −12 eV, or −17 for Al 3p. A shell may have gaps between its marks, so its centre is a mean and needn't be a level. Weight in a distant band can pull a mark far out, and the centre too.", "Densities of states are of both spins, and are converged to about 5%, except beside narrow peaks and in dips. Those at the Fermi level are averaged over about 0.1 eV, so beside a steep edge they take in its tail.", "The rest of the states lies in shells that aren't named, such as most elements' outer s, or in no orbital, as between the atoms. Most metals' empty p shells aren't projected on, so their neighbours' counts and shares take in part of that weight.", "The remaining notes are on the crystal's structure and ground state.", "r²SCAN puts the magnetic metals Cr, Fe and Co too low in energy beside many of their compounds, so one that has been made can seem unstable, most of all where that element is among its competing phases."], "caution": "The crystal's structure or ground state is in some doubt; see the notes after the results.", "structure": {"cell": {"a": 4.169, "c": 11.846}, "sites": [["Co", "2a", 0, 0, 0], ["Ru", "2b", 0, 0, 0.5], ["Ru", "4e", 0, 0, 0.2493], ["Al", "8g", 0, 0.5, 0.1232]], "relaxed_in": "r²SCAN", "starting_structure": "a calculated one from the Alexandria database"}, "values": {"filled_shells": {"Co 3d": {"electrons_per_atom": 8.0, "centre_eV": -1.45, "lower_mark_eV": -3.4, "upper_mark_eV": -0.5}, "Ru 4d": {"electrons_per_atom": 7.6, "centre_eV": -2.19, "lower_mark_eV": -4.9, "upper_mark_eV": -0.5}, "Al 3p": {"electrons_per_atom": 2.0, "centre_eV": -3.78, "lower_mark_eV": -7.3, "upper_mark_eV": -1.0}}, "states_at_the_fermi_level_per_eV_per_atom": 0.6, "mean_states_per_eV_per_atom_in_ranges_from_the_fermi_level": {"−1.5 to 0 eV": 1.32, "−0.3 to 0 eV": 0.77, "0 to 0.3 eV": 0.45, "0 to 1.5 eV": 0.27}, "shares_at_the_fermi_level_percent": {"Ru 4d": 65, "Co 3d": 18, "Al 3p": 12, "the rest": 5}, "states_at_the_fermi_level_per_eV_per_atom_of_its_element": {"Co 3d": 0.84, "Ru 4d": 1.03, "Al 3p": 0.15}}, "ground_state": {"method": "r²SCAN", "program": "our DFT code", "energy_above_hull_meV_per_atom": 7, "magnetic_order": "antiferromagnetic"}, "notes_on_the_results": {"notes": ["Within 1.5 eV of the Fermi level the density of states, per eV and atom and averaged over about 0.1 eV, is highest (1.88) at −1.10 eV. It stays above half of that from −1.98 to −0.28 eV, which reaches beyond those 1.5 eV. Within 1.5 eV of the Fermi level it is lowest (0.15) at +1.10 eV.", "The remaining notes are on the crystal's structure and ground state.", "Only some starts reach its moments, and DFT often gives such a metal moments that the real one lacks, so this one's may not be real."]}, "run_times": {"this_property": ["Our DFT code, r²SCAN single point with density of states, 2 runs (16 atoms, 405 k-points, 2,601-point k-mesh for the density of states, spin-polarised): 79 s to 2.0 min each on 16 vCPUs (AMD EPYC)."]}}